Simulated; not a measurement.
{"material": "amorphous SiO₂/largely crystalline HfO₂ with an oxide layer of 50% La and 50% Y", "family": "dipole layers between amorphous silica and largely crystalline hafnia", "design": {"dopant": "Y", "codopant": "La", "share": 50}, "added_cations_1e14_per_cm2": {"La": 3.63, "Y": 3.63}, "method": "Learned potentials made this structure. NEP89 quenched the two films, and PET-MAD relaxed them, and then, with every mass set to 25 u, melted the middle of the stack at 5000 K, held it at 3200 K for 4.5 ps, cooled it to 1400 K in 9 ps and then to 100 K, and relaxed it. r²SCAN at 500 eV (PAW, Γ point, dipole correction) then relaxed it for up to 12 steps, towards 0.12 eV/Å. Atoms tagged 0 stayed where the potentials put them, and those tagged 2 moved as one body. The undoped stacks' and crystalline oxides' values were calculated beforehand in the DFT code, with the same PAW files. A threshold shift is the vacuum step of a blank, which is the same stack with a layer of HfO₂, less this stack's.", "check_against_measurements": "This method missed its check: for six elements, differences between mean shifts were 0.32 V off, where 0.25 was allowed and predicting no change gives 0.44. That supports a large change's direction, and not its size. The other quantities are unchecked. Measured with Y alone, in other stacks: −0.14 V for 0.1 nm of its oxide, and −0.22 V for 0.7 nm (Zheng et al., IEEE Transactions on Electron Devices, 2022).", "limits": "There is no silicon channel, gate metal or fixed charge, and the layer was put at the interface by hand. The potentials have no explicit long-range electrostatics. PET-MAD's energies favour large dipoles more than r²SCAN's do, so it probably exaggerates differences between layers. The slab's free faces can set its gap. The melt's height is fixed by an assumed volume for each oxide, which the added thickness mostly repeats.", "note": "This is one small glass. Its step scatters from glass to glass by 0.6 to 1.2 V, depending on the layer, so only the mean of many is a prediction. A state's shares are as the DFT code divides it among the atoms, and another division would give other shares.", "zero_of_the_shifts": "The blank only adds HfO₂ to HfO₂, which should shift nothing, yet its vacuum step lies 0.26 ± 0.05 V from that of the stack with no layer, for an unknown cause. So the zero of these shifts is unsure by about that much, and those from the blank were mostly more negative than the measured ones.", "threshold_shift_of_all_cells_V": {"mean": -0.47, "standard_error": 0.073, "cells": 127, "mean_from_the_stack_with_no_layer": -0.209}, "r2SCAN": {"vacuum_step_hafnia_less_silica_eV": -0.687, "slab_gap_eV": 4.504, "highest_filled_state_shares": {"Si": 0.01, "O": 0.92, "Hf": 0.02, "Y": 0.02, "La": 0.04}, "lowest_empty_state_shares": {"Si": 0.04, "O": 0.21, "Hf": 0.01, "Y": 0.01, "La": 0.73}, "threshold_shift_V": -0.857, "largest_force_left_eV_per_angstrom": 0.233, "dopants": {"La": {"effective_coordination_number": 5.5, "oxygen_bond_angstrom": 2.421, "share_of_its_oxygens_on_Si": 0.61, "share_of_its_oxygens_on_Hf": 0.39}, "Y": {"effective_coordination_number": 5.45, "oxygen_bond_angstrom": 2.257, "share_of_its_oxygens_on_Si": 0.3, "share_of_its_oxygens_on_Hf": 0.7}}, "Si_O_Si_bridges": 41, "oxygens_on_one_Si": 13, "O_O_bonds": 0}, "structure_from_the_learned_potentials": {"cell_angstrom": [10.5, 10.5, 29.0], "elements": "Si O Si Si Si O O O O Si O O Si O O O O O Si O O Si O O Si Si O Si O Si O O O O Si O O Si O Si O O O Si Si O Si Si Si O Si O O O Si O O O O O O O O Si O O O O O Si O O Hf O Hf O O O O O O Hf O O O Hf Hf O Hf O O Hf Hf Hf O O Hf O Hf O O Hf Hf Hf O Hf O O O Hf O O Hf Hf Hf O O O O O O Hf O O Hf O O O O O O O O O O Hf O O Hf Hf O O O O O Y O O La Y O La Y O O La O O La O O O O Y", "tags": "00001001110001000001110011011001110110111000011011000011100110111100100022121212221221212222211121112112212222112212212112211122222111111211111111111111111111111111", "positions_angstrom": [[8.664, 9.329, 6.059], [10.185, 8.838, 5.998], [7.684, 6.596, 5.912], [7.259, 2.282, 8.338], [8.492, 8.94, 11.386], [2.057, 10.131, 5.98], [5.978, 1.662, 7.544], [5.409, 5.398, 10.28], [4.492, 7.846, 12.334], [2.839, 2.412, 8.886], [9.453, 3.037, 5.065], [3.985, 9.291, 7.455], [4.941, 5.082, 6.085], [10.01, 1.937, 10.264], [10.035, 4.465, 7.314], [1.264, 8.725, 8.044], [8.048, 9.364, 7.579], [1.68, 3.224, 8.111], [7.469, 8.053, 8.378], [3.796, 10.38, 12.529], [3.33, 7.464, 9.118], [7.787, 2.843, 13.47], [6.226, 5.941, 5.569], [8.746, 0.332, 5.449], [5.318, 4.421, 9.042], [4.918, 7.604, 13.981], [8.416, 2.32, 7.222], [8.554, 1.52, 10.818], [4.197, 3.228, 9.163], [5.539, 1.998, 5.998], [4.389, 0.881, 5.728], [3.576, 7.006, 14.644], [0.778, 6.832, 9.986], [7.557, 1.332, 9.579], [3.386, 0.126, 6.769], [1.435, 5.808, 15.512], [0.484, 4.357, 9.855], [2.026, 5.938, 5.933], [8.727, 0.028, 11.39], [3.851, 9.181, 11.552], [6.809, 3.749, 8.836], [6.88, 1.986, 5.076], [7.811, 8.13, 5.311], [4.512, 8.522, 8.756], [0.859, 4.606, 8.228], [7.999, 2.65, 11.836], [0.739, 2.894, 10.7], [1.22, 8.806, 6.422], [1.98, 7.139, 14.861], [6.044, 6.452, 13.848], [9.922, 4.499, 5.685], [8.8, 5.603, 5.29], [1.813, 5.718, 7.533], [5.887, 7.891, 8.238], [0.985, 8.799, 12.332], [1.105, 10.169, 13.08], [7.362, 8.512, 12.382], [4.932, 5.23, 7.689], [3.539, 5.602, 5.467], [2.166, 8.787, 11.018], [2.129, 2.146, 10.327], [0.9, 5.006, 5.169], [4.682, 9.342, 10.152], [1.772, 7.855, 9.36], [7.979, 8.139, 9.946], [1.375, 7.462, 13.268], [4.967, 3.49, 5.774], [1.839, 7.519, 5.679], [10.016, 8.371, 11.74], [8.409, 1.913, 5.651], [7.998, 6.759, 7.526], [3.024, 1.074, 8.013], [6.208, 5.24, 22.409], [7.32, 3.49, 22.119], [4.636, 10.471, 19.665], [10.041, 10.488, 21.921], [0.358, 5.281, 20.143], [7.65, 1.741, 23.933], [4.967, 1.202, 15.427], [4.842, 1.737, 23.885], [10.04, 3.483, 21.917], [3.544, 10.487, 23.508], [0.736, 10.344, 18.116], [2.072, 10.486, 22.116], [7.322, 10.492, 22.119], [7.196, 8.516, 18.748], [0.956, 1.737, 22.398], [3.516, 1.729, 19.592], [0.958, 8.737, 22.4], [2.4, 8.738, 23.93], [2.399, 1.74, 23.924], [8.796, 3.487, 23.506], [0.958, 5.236, 22.399], [10.121, 3.362, 19.706], [8.972, 1.445, 19.319], [0.876, 8.693, 20.235], [6.209, 8.741, 22.407], [3.322, 5.094, 19.719], [10.034, 7.124, 19.773], [8.263, 5.735, 12.42], [4.792, 10.49, 21.925], [4.38, 6.899, 19.758], [9.87, 8.267, 16.149], [8.795, 10.49, 23.508], [7.652, 5.238, 23.935], [2.12, 8.775, 18.372], [10.094, 1.738, 23.877], [4.842, 5.239, 23.883], [2.07, 6.987, 22.117], [6.206, 1.74, 22.408], [6.33, 10.438, 18.391], [8.274, 3.828, 19.03], [3.544, 6.986, 23.509], [3.542, 3.487, 23.508], [10.219, 10.49, 19.811], [10.039, 6.986, 21.917], [4.842, 8.737, 23.88], [3.449, 8.78, 19.95], [2.399, 5.237, 23.929], [5.917, 8.727, 20.323], [3.448, 10.227, 17.841], [8.798, 6.988, 23.508], [7.652, 8.744, 23.934], [0.783, 1.731, 20.308], [4.459, 3.48, 19.846], [5.782, 3.488, 18.302], [4.791, 6.988, 21.924], [10.094, 5.235, 23.874], [4.791, 3.488, 21.925], [2.071, 3.489, 22.112], [10.094, 8.733, 23.876], [6.489, 3.669, 13.974], [5.969, 1.742, 20.294], [8.839, 8.972, 19.809], [5.802, 7.019, 18.302], [7.792, 5.465, 14.543], [0.71, 3.427, 18.087], [7.32, 6.991, 22.124], [7.198, 1.934, 18.627], [6.95, 5.256, 18.393], [6.976, 5.075, 16.374], [9.57, 9.934, 15.199], [5.312, 8.925, 14.754], [9.177, 6.809, 15.016], [0.638, 3.354, 12.224], [2.142, 1.714, 17.731], [7.252, 1.979, 16.689], [8.987, 3.801, 14.107], [3.291, 10.393, 14.837], [2.055, 5.14, 17.566], [0.322, 7.493, 17.943], [7.039, 10.412, 15.521], [5.439, 3.172, 16.019], [1.586, 8.464, 15.74], [1.698, 1.385, 15.616], [10.461, 1.371, 14.249], [8.017, 1.354, 14.003], [8.288, 6.633, 18.984], [10.434, 5.618, 12.04], [3.419, 3.525, 17.169], [8.072, 8.671, 16.962], [3.077, 7.043, 18.101], [5.882, 5.244, 20.246], [6.495, 6.622, 11.623]]}, "structure_after_r2SCAN": {"cell_angstrom": [10.5, 10.5, 29.0], "elements": "Si O Si Si Si O O O O Si O O Si O O O O O Si O O Si O O Si Si O Si O Si O O O O Si O O Si O Si O O O Si Si O Si Si Si O Si O O O Si O O O O O O O O Si O O O O O Si O O Hf O Hf O O O O O O Hf O O O Hf Hf O Hf O O Hf Hf Hf O O Hf O Hf O O Hf Hf Hf O Hf O O O Hf O O Hf Hf Hf O O O O O O Hf O O Hf O O O O O O O O O O Hf O O Hf Hf O O O O O Y O O La Y O La Y O O La O O La O O O O Y", "tags": "00001001110001000001110011011001110110111000011011000011100110111100100022121212221221212222211121112112212222112212212112211122222111111211111111111111111111111111", "positions_angstrom": [[8.664, 9.329, 6.059], [10.185, 8.838, 5.998], [7.684, 6.596, 5.912], [7.259, 2.282, 8.338], [8.434, 9.035, 11.383], [2.057, 10.131, 5.98], [5.978, 1.662, 7.544], [5.354, 5.422, 10.262], [4.258, 7.865, 12.248], [2.854, 2.417, 8.875], [9.453, 3.037, 5.065], [3.985, 9.291, 7.455], [4.941, 5.082, 6.085], [10.077, 1.882, 10.022], [10.035, 4.465, 7.314], [1.264, 8.725, 8.044], [8.048, 9.364, 7.579], [1.68, 3.224, 8.111], [7.469, 8.053, 8.378], [3.683, 10.457, 12.403], [3.326, 7.462, 9.108], [7.715, 3.03, 13.048], [6.226, 5.941, 5.569], [8.746, 0.332, 5.449], [5.314, 4.423, 9.043], [4.626, 7.53, 13.879], [8.416, 2.32, 7.222], [8.63, 1.53, 10.634], [4.209, 3.224, 9.144], [5.539, 1.998, 5.998], [4.389, 0.881, 5.728], [3.342, 6.786, 14.486], [0.743, 6.796, 9.916], [7.564, 1.218, 9.483], [3.386, 0.126, 6.769], [1.138, 5.629, 15.233], [0.477, 4.341, 9.841], [2.026, 5.938, 5.933], [8.824, 0.102, 11.355], [3.721, 9.235, 11.474], [6.803, 3.733, 8.861], [6.88, 1.986, 5.076], [7.811, 8.13, 5.311], [4.512, 8.522, 8.756], [0.859, 4.606, 8.228], [8.114, 2.823, 11.463], [0.735, 2.854, 10.607], [1.22, 8.806, 6.422], [1.737, 6.975, 14.686], [5.87, 6.538, 13.651], [9.922, 4.499, 5.685], [8.8, 5.603, 5.29], [1.813, 5.718, 7.533], [5.887, 7.891, 8.238], [0.882, 8.753, 12.222], [1.03, 10.107, 12.99], [7.243, 8.762, 12.374], [4.932, 5.23, 7.689], [3.539, 5.602, 5.467], [2.064, 8.809, 10.898], [2.162, 2.15, 10.319], [0.9, 5.006, 5.169], [4.675, 9.343, 10.141], [1.756, 7.836, 9.35], [7.888, 8.213, 9.961], [1.251, 7.378, 13.079], [4.967, 3.49, 5.774], [1.839, 7.519, 5.679], [9.909, 8.355, 11.65], [8.409, 1.913, 5.651], [7.998, 6.759, 7.526], [3.024, 1.074, 8.013], [5.665, 5.091, 21.878], [6.776, 3.342, 21.587], [4.106, 10.363, 19.201], [9.498, 10.339, 21.39], [-0.178, 5.114, 19.57], [7.107, 1.592, 23.401], [4.733, 1.24, 14.826], [4.298, 1.589, 23.353], [9.497, 3.334, 21.386], [3.0, 10.339, 22.976], [0.016, 9.986, 17.496], [1.528, 10.338, 21.584], [6.778, 10.344, 21.588], [6.64, 8.413, 18.168], [0.413, 1.588, 21.867], [2.953, 1.543, 19.303], [0.415, 8.589, 21.869], [1.856, 8.59, 23.399], [1.856, 1.591, 23.393], [8.252, 3.339, 22.974], [0.415, 5.088, 21.868], [9.488, 3.18, 19.214], [8.385, 1.279, 18.838], [0.326, 8.568, 19.727], [5.666, 8.593, 21.876], [2.759, 5.077, 19.438], [9.47, 6.983, 19.281], [8.081, 5.929, 12.168], [4.249, 10.342, 21.394], [3.896, 6.788, 19.272], [9.562, 8.478, 15.865], [8.252, 10.341, 22.976], [7.109, 5.09, 23.404], [1.632, 8.591, 17.909], [9.55, 1.59, 23.346], [4.299, 5.09, 23.352], [1.527, 6.839, 21.586], [5.662, 1.592, 21.877], [5.76, 10.33, 17.87], [7.666, 3.675, 18.63], [3.001, 6.838, 22.978], [2.998, 3.339, 22.977], [9.608, 10.295, 19.284], [9.495, 6.838, 21.386], [4.299, 8.588, 23.349], [2.929, 8.649, 19.483], [1.856, 5.089, 23.398], [5.41, 8.574, 19.788], [2.854, 10.164, 17.412], [8.255, 6.839, 22.977], [7.109, 8.595, 23.403], [0.234, 1.533, 19.711], [3.843, 3.378, 19.194], [5.271, 3.365, 17.661], [4.248, 6.839, 21.393], [9.55, 5.087, 23.343], [4.248, 3.339, 21.394], [1.528, 3.341, 21.581], [9.551, 8.584, 23.345], [6.368, 3.798, 13.456], [5.423, 1.634, 19.748], [8.256, 8.798, 19.33], [5.302, 6.899, 17.752], [7.633, 5.602, 14.264], [-0.039, 3.251, 17.543], [6.777, 6.842, 21.593], [6.637, 1.793, 18.094], [6.441, 5.134, 17.929], [6.701, 5.002, 15.933], [9.281, 9.994, 14.711], [4.937, 8.843, 14.693], [8.997, 6.929, 14.738], [0.533, 3.228, 12.139], [1.51, 1.606, 17.547], [6.926, 1.891, 16.162], [8.877, 3.984, 13.753], [2.997, 10.394, 14.715], [1.325, 5.071, 17.458], [-0.089, 7.226, 17.53], [6.788, 10.381, 14.823], [5.299, 3.143, 15.372], [1.327, 8.332, 15.522], [1.43, 1.44, 15.376], [10.283, 1.475, 13.945], [7.866, 1.544, 13.59], [7.782, 6.527, 18.391], [10.266, 5.554, 11.979], [2.748, 3.409, 17.394], [7.696, 8.794, 16.502], [2.618, 6.902, 17.626], [5.332, 5.099, 19.696], [6.319, 6.854, 11.459]]}, "run_times": ["melt and quench of 2 cells with the learned potential PET-MAD, 64 runs (164 atoms): 2,555 to 6,030 s each on 4 vCPUs (AMD EPYC, Intel Xeon).", "r²SCAN relaxation, 128 runs (164 atoms): 91 to 1,056 s each on 16 vCPUs (AMD EPYC, Intel Xeon).", "HSE06 single point, 4 runs (164 atoms): 394 to 1,043 s each on 16 vCPUs (AMD EPYC, Intel Xeon)."]}